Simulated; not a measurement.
{"formula": "Na3UNp2S6", "space_group": "C2/m", "property": "orbital make-up of the electronic states", "method": {"name": "r²SCAN, with Löwdin's projections of the states", "program": "our DFT code", "known_error": "In our tests on 61 crystals, our DFT code and VASP agreed within 0.05 eV on a centre and 1 point on a share nine times in ten, but another choice of orbitals often changes a share by 10 to 60% of itself, and typically moves a centre by 0.1 eV, or by 0.3 for an early metal's d and 0.7 for a metal's p."}, "notes": ["Our DFT code projects the states on free atoms' orbitals, made orthogonal by Löwdin's method, and our own script averages over energy, so counts and shares are approximate.", "A shell's centre is the mean energy of the middle 80% of its filled states, over all its element's atoms, and its marks are the means around their 10% and 90% points. Its count includes its share of the bonds, so a formally empty shell has one too.", "In reality the 5f states of U and Np are much changed by spin–orbit coupling and by correlation, which are left out, so their figures are only a rough guide.", "The shares of the highest filled and the lowest empty state are means over any states that are degenerate with them. Those within 0.3 eV can differ, since a flatter band nearby can outweigh that state.", "The rest of the states lies in shells that aren't named, such as most elements' outer s, or in no orbital, as between the atoms. Most metals' empty p shells aren't projected on, so their neighbours' counts and shares take in part of that weight.", "The d shells of U and Np are wide enough to take in part of the neighbours' states, so their weight in the filled states can be too high.", "The remaining notes are on the crystal's structure and ground state.", "A partly filled 5f shell has several states in r²SCAN, and a calculation can end in one that is up to 0.1 eV per atom above the lowest, with another gap and another ranking of the magnetic orders.", "The ground state's moments on uranium and neptunium are the spins alone, without the orbital moments that spin–orbit coupling brings. The real moments on uranium and neptunium, and their order, may be quite different, or they may vanish.", "r²SCAN puts the filled 5f levels of uranium and neptunium too high and the empty ones too low, so the real gap may be much wider than r²SCAN's.", "The ground state's two gaps alone don't show whether spin–orbit coupling has inverted the bands.", "With spin–orbit coupling a gap in r²SCAN is usually too narrow, unless the bands are inverted, so it needn't be nearer the real one than the gap without.", "r²SCAN can choose the wrong magnetic order, or give one to a crystal that really has none."], "structure": {"cell": {"a": 7.085, "b": 12.294, "c": 7.045, "beta": 109.52}, "sites": [["Na", "2a", 0, 0, 0], ["Na", "4g", 0, 0.3329, 0], ["U", "2d", 0, 0.5, 0.5], ["Np", "4h", 0, 0.1666, 0.5], ["S", "4i", 0.2463, 0, 0.7333], ["S", "8j", 0.244, 0.3335, 0.7342]], "relaxed_in": "r²SCAN", "starting_structure": "a calculated one from the Alexandria database"}, "values": {"filled_shells": {"U 6d": {"electrons_per_atom": 2.0, "centre_eV": null, "lower_mark_eV": null, "upper_mark_eV": -2.9}, "U 5f": {"electrons_per_atom": 3.1, "centre_eV": -0.46, "lower_mark_eV": -2.9, "upper_mark_eV": -0.1}, "Np 6d": {"electrons_per_atom": 1.9, "centre_eV": null, "lower_mark_eV": null, "upper_mark_eV": -2.5}, "Np 5f": {"electrons_per_atom": 4.2, "centre_eV": -0.97, "lower_mark_eV": -2.4, "upper_mark_eV": -0.7}, "S 3p": {"electrons_per_atom": 4.7, "centre_eV": -3.74, "lower_mark_eV": -4.8, "upper_mark_eV": -2.9}}, "shares_within_0.3_eV_of_the_valence_band_top_percent": {"U 5f": 75, "Np 5f": 9, "Np 6d": 7, "S 3p": 7, "the rest": 2}, "shares_within_0.3_eV_of_the_conduction_band_bottom_percent": {"Np 6d": 39, "U 6d": 23, "Np 5f": 16, "S 3p": 9, "U 5f": 3, "the rest": 9}, "shares_of_the_highest_filled_state_percent": {"U 5f": 77, "S 3p": 8, "Np 5f": 7, "Np 6d": 6, "the rest": 2}, "shares_of_the_lowest_empty_state_percent": {"Np 6d": 50, "U 6d": 27, "S 3p": 10, "Np 5f": 3, "the rest": 10}}, "ground_state": {"method": "r²SCAN", "program": "our DFT code", "energy_above_hull_meV_per_atom": 1, "magnetic_order": "antiferromagnetic"}, "notes_on_the_results": {"notes": ["Part of U 6d lies far down, among the s bands, which pull its lower mark down to −13.4 eV, and can pull its centre too, which comes out at −5.37 eV, so neither is given as a value.", "Part of Np 6d lies far down, among the s bands, which pull its lower mark down to −13.4 eV, and can pull its centre too, which comes out at −5.24 eV, so neither is given as a value.", "Energies are from the valence-band top, and states are counted down to −12 eV, or −17 for U 6d, Np 6d and S 3p. A shell may have gaps between its marks, so its centre is a mean and needn't be a level. Weight in a distant band can pull a mark far out, and the centre too."]}, "run_times": {"this_property": ["Our DFT code, r²SCAN single point with density of states (24 atoms, 80 k-points, 288-point k-mesh for the density of states, spin-polarised): 3.5 min on 16 vCPUs (Intel Xeon)."]}}